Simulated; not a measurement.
{"step": "ScCp2Cl* → ScCp2* + Cl*", "covered_by": "(Cp)*, 5 in the cell, or 2.5 a nm²", "abbreviations": {"Cp": "cyclopentadienyl, C5H5"}, "face": "Al₃Sc(111)", "about": "Part of a network of reactions for the thermal atomic layer deposition of Al3Sc on itself. The slab was cut from the crystal at rev-vdW-DF2's lattice (a = 4.094 Å), and is 7.3 Å thick, with its lowest 50% of atoms held and Al and Sc outermost. In rev-vdW-DF2 it had the lowest surface energy of 9 endings of 5 low-index faces that aren't polar, each in its smallest cell, at chemical potentials midway between those of the film's equilibria with its two neighbouring solids. In rev-vdW-DF2's tests of this slab with Cl, CO and an adatom, a finer k-mesh than the energies' moved an energy of adsorption by up to 0.03 eV (2.3%), a wider cell (where the site was the same) by 0.04 eV (2.8%), and more held layers by 0.11 eV (7.6%), where the percentages are of those energies' mean size.", "method": "Plane-wave PAW DFT in our DFT code. rev-vdW-DF2 made the structures and vibrations, from starts that learned potentials proposed, and r²SCAN+rVV10, optB88-vdW and RPBE are single points on those structures. optB88-vdW is close kin to rev-vdW-DF2, so their agreement shows little. RPBE has no dispersion, so it binds large fragments too weakly, to the slab and to each other. A star marks what is adsorbed. Energies are electronic, with no zero-point energy unless they say so. PET-MAD ran with D3 dispersion. The slab is Al84Sc28, with its lowest 56 atoms held, in a cell of 2.03 nm² by 27.5 Å, with a dipole correction. Its k-mesh is 2×2 shifted for structures and 2×2 shifted for energies, which are extrapolated from a Gaussian smearing of 0.2 eV. Each energy had a search for lower electronic states. rev-vdW-DF2's also tested for a magnet, and the other methods have spin only where it found one. In a bond or a structure the slab's atoms are marked (s) and the layer's (l), and z is from the slab's highest atom under the layer alone. Atoms count as bonded within 1.22 times the sum of their covalent radii plus 0.1 Å, and hollows of different stacking aren't told apart. Wavenumbers are with the slab held still, so by the reduced mass the stretch of a bond to one of its atoms is too low, by up to about half where that atom is much the lighter. The layer is held still too, so the stretch of a heavy atom's bond to one of its light atoms can be several times too low. The layer's copies are spectators, and whatever the equation names is added to them. Every structure has that same count, which stay whole on the slab but are arranged anew, and its energy is taken against the layer alone, as its own search arranged it, which needn't be the lowest way. What is added can squeeze the spectators into the rest of a small cell, which can cost more than on a wide face at this coverage. Only a metal atom that is added, bare or in a complex, may bond to spectators, and not if one of its ligands is their like. Any other bond to one counts as another species, and so as another step. Whether such a layer would form, or last at a process's temperature, isn't tested here. Each reactant and product is at its lowest found, in a cell of its own with the whole layer. But ScCp2Cl* was sought by landing the free molecule, so a lower form may lie behind a barrier. A path may pass through such a form, and the values still count from the given one.", "the_layer_alone_in_rev-vdW-DF2": {"copies_by_their_bonds": {"C to 1 Sc (×5)": 5}}, "search": "The learned potential PET-MAD began 18 scans and 40 guesses with the bonds half made, tried tops in 80 further arrangements of the spectators, and refined the lowest. DFT tried 3 of its lowest paths, and a lower one may exist. Moves between sites, of the spectators too, are taken to be faster than the step.", "known_errors": ["Against 15 barriers of small molecules on Ru, Rh, Ir and NiAl, derived from measurements (three are those of functionals that match molecular beams, one of them RPBE), the mean absolute error was 0.41 eV (46% of the mean size) in rev-vdW-DF2, 0.50 (55%) in r²SCAN+rVV10, 0.35 (39%) in optB88-vdW and 0.16 (18%) in RPBE. On average rev-vdW-DF2 put the 7 from the gas 0.56 eV (77%) too low, the 5 splittings on the surface 0.29 eV (31%) too low and the 3 recombinations 0.28 eV (22%) too high. In rev-vdW-DF2, 29 differences between them of over 0.2 eV (0.87 on average) were 58% off, and 86% had the right sign. So rev-vdW-DF2 missed our pass mark (0.2 eV and 25%, with differences under 50% off and 85% right in sign). RPBE met it. Trends between faces are barely tested. No measured case had a halogen, a precursor or a large ligand, or was on Mo or a silicide.", "In all 26 whole reactions that were checked against tabulated enthalpies (of metal halides, carbonyls and RuO₄), all four methods put the way from the gaseous precursor to the film too far uphill, by a mean 1.6 to 1.9 eV a molecule (47% to 57% of the mean size). Their spread doesn't show this error, and how it's shared among the steps is unknown.", "That check is of clean faces. Among spectators only two values were checked, water's binding among O on Ru and CO's barrier to burning among O on Rh (with 0.44 of a layer, against the measured 0.5), and the mean absolute error was 0.18 eV (20% of the mean size) in rev-vdW-DF2, 0.33 (37%) in r²SCAN+rVV10, 0.18 (21%) in optB88-vdW and 0.27 (30%) in RPBE. These are too few for a pass.", "A lower arrangement may exist. A fragment that is no step's reactant has seldom had such a start.", "Of 161 random states and tops on covered faces, a search twice as long from another seed found one lower by over 0.1 eV for 29 (18%), by 1.12 eV at most, and only a higher one for 25. It found one for 1 of the 2 that had none.", "In 14 random cases with no spin in the narrower cells, VASP's r²SCAN+rVV10 gave the saddles' heights over their two ends within 0.008 eV of this program's on average (1.0% of their mean size), and 0.04 eV at worst."], "outcome": "The top is a saddle that was converged on DFT's forces, with a negative curvature along its mode. DFT relaxations from its two sides gave the structures before and after it. Those could stop at 0.05 eV/Å, so either may be a shelf and no true minimum.", "top_above_the_reactants_eV": {"covered": {"rev-vdW-DF2": 0.83, "r²SCAN+rVV10": 0.84, "optB88-vdW": 0.8, "RPBE": 1.28, "range": "0.48 eV, 51% of their mean size (0.04 eV without RPBE)"}, "clean": {"rev-vdW-DF2": 0.23, "r²SCAN+rVV10": 0.25, "optB88-vdW": 0.29, "RPBE": 0.49}}, "top_above_the_free_molecule_eV": {"covered": {"rev-vdW-DF2": -0.16, "r²SCAN+rVV10": -0.15, "optB88-vdW": -0.42, "RPBE": 1.32, "range": "1.74 eV, 340% of their mean size (0.27 eV without RPBE)", "signs": "differ, but only by RPBE's"}, "clean": {"rev-vdW-DF2": -1.17, "r²SCAN+rVV10": -1.16, "optB88-vdW": -1.22, "RPBE": 0.32}}, "rise_of_the_top_from_the_clean_face_eV": {"rev-vdW-DF2": 1.0, "r²SCAN+rVV10": 1.0, "optB88-vdW": 0.8, "RPBE": 1.0, "range": "0.20 eV, 21% of their mean size (0.20 eV without RPBE)", "signs": "agree"}, "rates": {"about": "By transition-state theory, at kT/h over the highest in free energy of the top and the two sides, with no tunnelling, diffusion or count of equivalent paths. Where two fragments meet, a constant is per site, and is to be multiplied by both coverages. The adsorbate's atoms vibrate harmonically on a rigid slab, with imaginary modes and those under 50 cm⁻¹ raised to that, which understates the entropy of what is loosely bound. They leave out the layer's own vibrations and the entropy of its arrangements. The products apart have no energy here, so no rise to them is counted.", "°C": [200, 300, 400], "forward": {"rev-vdW-DF2_zero_point_change_to_the_top_eV": -0.01, "rev-vdW-DF2_prefactor_over_the_top_at_300_°C_per_s": "7.6e+11", "log10_rate_constant_per_s": {"rev-vdW-DF2": [3.2, 4.7, 5.8], "r²SCAN+rVV10": [3.1, 4.6, 5.7], "optB88-vdW": [3.5, 5.0, 6.0], "RPBE": [-1.6, 0.8, 2.4], "range": [5.1, 4.2, 3.6], "range_without_RPBE": [0.4, 0.4, 0.3]}}, "from_the_gas": {"about": "Of an ideal gas that is trapped at every collision, and then either leaves or takes this step, on 15 sites a nm². It assumes a free way to where the path begins, which may be a ready hole in the layer, so the real chance may be orders of magnitude lower.", "collisions_per_site_and_s_at_10_Pa": [5600.0, 5100.0, 4700.0], "log10_chance_per_collision_if_the_way_in_is_free": {"rev-vdW-DF2": [-4.2, -4.3, -4.4], "r²SCAN+rVV10": [-4.3, -4.4, -4.4], "optB88-vdW": [-1.5, -2.0, -2.4], "RPBE": [-20.0, -17.3, -15.5], "range": [18.5, 15.3, 13.1], "range_without_RPBE": [2.8, 2.4, 2.0]}}}, "in_rev-vdW-DF2": {"apart": {"ScCp2Cl*": "Cl to 1 Sc"}, "along_the_path": {"before": {"eV_against_the_top_on_the_structures_mesh": -0.8, "parting_Sc1–Cl22_Å": 2.46, "bonded": "Cl to 1 Sc"}, "top": {"eV_against_the_top_on_the_structures_mesh": 0.0, "parting_Sc1–Cl22_Å": 3.77, "bonded": "Cl to 1 Al and 1 Sc"}, "after": {"eV_against_the_top_on_the_structures_mesh": -0.42, "parting_Sc1–Cl22_Å": 5.3, "bonded": "Sc to 1 Al; H to 1 Sc; Cl to 1 Al and 1 Sc"}}, "at_the_top": {"bonds_to_the_slab_Å": {"Cl22–Al(s)": [2.5], "Cl22–Sc(s)": [2.62]}, "own_bonds_Å": {"Sc1–C2": 2.46, "Sc1–C4": 2.48, "C2–C4": 1.42, "Sc1–C6": 2.48, "C4–C6": 1.42, "Sc1–C8": 2.46, "C6–C8": 1.42, "Sc1–C10": 2.45, "C2–C10": 1.42, "C8–C10": 1.42, "Sc1–C12": 2.46, "Sc1–C14": 2.47, "C12–C14": 1.42, "Sc1–C16": 2.47, "C14–C16": 1.42, "Sc1–C18": 2.47, "C16–C18": 1.42, "Sc1–C20": 2.47, "C12–C20": 1.42, "C18–C20": 1.41}, "bader_charge_e": -0.36, "bader_charges_e": {"Sc1": 1.61, "C2": -0.16, "C4": -0.18, "C6": -0.18, "C8": -0.17, "C10": -0.13, "C12": -0.18, "C14": -0.15, "C16": -0.15, "C18": -0.14, "C20": -0.17, "Cl22": -0.84}, "work_function_eV": {"the_layer_alone": 3.96, "with_it": 3.58}, "wavenumbers_cm-1": "27i 35 50 56 61 65 84 87 108 136 158 201 230 239 249 294 326 386 595 596 598 600 758 764 772 784 788 796 828 832 833 834 866 872 882 885 1009 1011 1014 1016 1057 1058 1064 1066 1122 1125 1254 1256 1350 1355 1359 1368 1423 1426 1428 1432 3060 3083 3094 3122 3125 3127 3140 3151 3153 3158", "to_the_nearest_spectators_Å": ["H13–H(l) 2.74", "H5–H(l) 2.90", "Cl22–H(l) 3.12"], "structure_Å": "Sc1 0.00 0.00 3.45; C2 1.08 1.99 4.40; H3 2.09 1.91 4.79; C4 0.72 2.34 3.08; H5 1.40 2.59 2.26; C6 -0.70 2.33 2.99; H7 -1.28 2.57 2.10; C8 -1.22 1.98 4.27; H9 -2.27 1.89 4.53; C10 -0.12 1.78 5.14; H11 -0.18 1.51 6.19; C12 0.39 -2.42 3.66; H13 0.53 -3.03 2.76; C14 -0.84 -2.16 4.31; H15 -1.82 -2.53 4.00; C16 -0.58 -1.34 5.44; H17 -1.33 -0.97 6.14; C18 0.82 -1.12 5.50; H19 1.34 -0.53 6.25; C20 1.42 -1.78 4.41; H21 2.48 -1.79 4.19; Cl22 -2.39 -2.15 1.48; Sc(s) -0.76 -2.78 -0.47; Al(s) -2.93 -0.80 -0.55; H(l) 3.01 -4.19 2.80; H(l) 4.23 3.25 2.30; H(l) -5.30 -2.85 2.36"}}, "doubts": ["The barrier to getting through the layer from the gas has no estimate here, and may be what limits this step.", "Some of these results are doubtful; see the notes after them."], "notes_on_the_results": {"doubts": ["In rev-vdW-DF2 1 of 5 starts of ScCp2Cl* didn't stay as they were. The lowest of those bonded to a spectator, or changed or pushed off one, 0.17 eV below the given state, which may be short-lived.", "The top, with the layer, moves an atom of the slab by about 1.27 Å, so it doesn't simply lie on the face as that was cut."]}, "run_times": ["a search for a fragment's layers with the learned potential PET-MAD (192 atoms): 4,096 s on 16 vCPUs (AMD EPYC).", "anneals by molecular dynamics, and relaxations with a learned potential, and not DFT (162 atoms): 142 s on one shared H100.", "relaxations with a learned potential, and not DFT (162 atoms): 2 s on one shared H100.", "rev-vdW-DF2 relaxation of a slab in our DFT code, 5 runs (162 atoms): 205 to 468 s each on 16 vCPUs (AMD EPYC, Intel Xeon).", "rev-vdW-DF2 single point on a slab in our DFT code, with a search for lower electronic states, 4 runs (162 to 184 atoms): 107 to 548 s each on 16 vCPUs (AMD EPYC, Intel Xeon).", "a search for a fragment's poses with the learned potential PET-MAD (134 atoms): 1,449 s on 16 vCPUs (Intel Xeon).", "a search for a step's saddles with the learned potential PET-MAD, 2 runs (134 to 184 atoms): 1,170 to 4,238 s each on 16 vCPUs (Intel Xeon).", "a search for a fragment's poses among spectators with the learned potential PET-MAD (184 atoms): 851 s on 16 vCPUs (Intel Xeon).", "rev-vdW-DF2 search for a saddle and its ends in our DFT code, with the learned potential PET-MAD choosing the steps (184 atoms): 8,643 s on 16 vCPUs (Intel Xeon).", "r²SCAN+rVV10 single point on a slab in our DFT code, with a search for lower electronic states, 2 runs (162 to 184 atoms): 118 to 232 s each on 16 vCPUs (AMD EPYC, Intel Xeon).", "optB88-vdW single point on a slab in our DFT code, with a search for lower electronic states, 2 runs (162 to 184 atoms): 44 to 152 s each on 16 vCPUs (AMD EPYC, Intel Xeon).", "RPBE single point on a slab in our DFT code, with a search for lower electronic states, 2 runs (162 to 184 atoms): 36 to 106 s each on 16 vCPUs (AMD EPYC, Intel Xeon).", "rev-vdW-DF2 force constants of an adsorbate by finite differences in our DFT code, 4 runs (184 atoms): 1,913 to 6,628 s each on 16 vCPUs (Intel Xeon)."]}